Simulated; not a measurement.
{"formula": "Ba2Pd4SnSb3", "space_group": "P-4m2", "property": "orbital make-up of the electronic states", "method": {"name": "r²SCAN, with Löwdin's projections of the states", "program": "our DFT code", "known_error": "In our tests on 61 crystals, our DFT code and VASP agreed within 0.05 eV on a centre and 1 point on a share nine times in ten, but another choice of orbitals often changes a share by 10 to 60% of itself, and typically moves a centre by 0.1 eV, or by 0.3 for an early metal's d and 0.7 for a metal's p."}, "notes": ["Our DFT code projects the states on free atoms' orbitals, made orthogonal by Löwdin's method, and our own script averages over energy, so counts and shares are approximate.", "A shell's centre is the mean energy of the middle 80% of its filled states, over all its element's atoms, and its marks are the means around their 10% and 90% points. Its count includes its share of the bonds, so a formally empty shell has one too.", "Energies are from the Fermi level, and states are counted down to −12 eV, or −17 for Ba 5p, Sn 5s, Sn 5p, Sb 5s and Sb 5p. A shell may have gaps between its marks, so its centre is a mean and needn't be a level. Weight in a distant band can pull a mark far out, and the centre too.", "Densities of states are of both spins, and are converged to about 5%, except beside narrow peaks and in dips. Those at the Fermi level are averaged over about 0.1 eV, so beside a steep edge they take in its tail.", "The rest of the states lies in shells that aren't named, such as most elements' outer s, or in no orbital, as between the atoms. Most metals' empty p shells aren't projected on, so their neighbours' counts and shares take in part of that weight.", "The empty d shell of Ba is projected on for the shares, and not for the counts.", "The d shell of Ba is wide enough to take in part of the neighbours' states, so its weight at the Fermi level can be too high.", "These states are calculated without spin–orbit coupling, which would split Ba 5p, Sb 5p and Sn 5p."], "values": {"filled_shells": {"Ba 5p": {"electrons_per_atom": 6.0, "centre_eV": -13.42, "lower_mark_eV": -13.6, "upper_mark_eV": -12.6}, "Pd 4d": {"electrons_per_atom": 9.4, "centre_eV": -3.11, "lower_mark_eV": -4.4, "upper_mark_eV": -1.6}, "Sn 5s": {"electrons_per_atom": 1.6, "centre_eV": -7.13, "lower_mark_eV": -9.1, "upper_mark_eV": -1.6}, "Sn 5p": {"electrons_per_atom": 2.8, "centre_eV": -2.77, "lower_mark_eV": null, "upper_mark_eV": -0.4}, "Sb 5s": {"electrons_per_atom": 1.7, "centre_eV": -9.57, "lower_mark_eV": -10.5, "upper_mark_eV": -4.3}, "Sb 5p": {"electrons_per_atom": 3.8, "centre_eV": -3.0, "lower_mark_eV": -5.1, "upper_mark_eV": -0.5}}, "states_at_the_fermi_level_per_eV_per_atom": 0.5, "mean_states_per_eV_per_atom_in_ranges_from_the_fermi_level": {"−1.5 to 0 eV": 0.6, "−0.3 to 0 eV": 0.56, "0 to 0.3 eV": 0.48, "0 to 1.5 eV": 0.37}, "shares_at_the_fermi_level_percent": {"Sb 5p": 36, "Pd 4d": 26, "Ba 5d": 18, "Sn 5p": 9, "Sb 5s": 3, "Sn 5s": 2, "the rest": 6}, "states_at_the_fermi_level_per_eV_per_atom_of_its_element": {"Ba 5d": 0.45, "Pd 4d": 0.33, "Sn 5s": 0.12, "Sn 5p": 0.42, "Sb 5s": 0.042, "Sb 5p": 0.59}}, "structure": {"cell": {"a": 4.74, "c": 10.882}, "sites": [["Ba", "2g", 0, 0.5, 0.2438], ["Pd", "1a", 0, 0, 0], ["Pd", "1b", 0.5, 0.5, 0], ["Pd", "2g", 0, 0.5, 0.6259], ["Sn", "1c", 0.5, 0.5, 0.5], ["Sb", "1d", 0, 0, 0.5], ["Sb", "2g", 0, 0.5, 0.8769]], "relaxed_in": "r²SCAN", "starting_structure": "a calculated one from the Alexandria database"}, "ground_state": {"method": "r²SCAN", "program": "our DFT code", "energy_above_hull_meV_per_atom": 0, "magnetic_order": "none"}, "notes_on_the_results": {"notes": ["Part of Sn 5p lies far down, among the s bands, which pull its lower mark down to −6.9 eV, so that isn't given as a value.", "Within 1.5 eV of the Fermi level the density of states, per eV and atom and averaged over about 0.1 eV, is highest (0.77) at −1.10 eV. Within 1.5 eV of the Fermi level it is lowest (0.26) at the upper end of that range."]}, "run_times": {"this_property": ["Our DFT code, r²SCAN single point with density of states, 2 runs (10 atoms, 256 k-points, 1,176-point k-mesh for the density of states): 40 to 43 s each on 16 vCPUs (AMD EPYC).", "Of these, the runs added for the analysis of the shells (methods run: r²SCAN) used 11 vCPU-minutes.", "Of these, the runs added for the analysis of the Fermi level (methods run: r²SCAN) used 11 vCPU-minutes.", "A calculation may also rest on runs that weren't added for it."]}}